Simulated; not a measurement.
{"formula": "CuF3", "space_group": "Im-3", "property": "refractive index and optical absorption", "method": {"name": "r²SCAN by independent particles, moved to HSE06's gap, without excitons, local fields, phonons or spin–orbit coupling", "program": "dft", "known_error": "We have no test on magnets, and in our tests on 54 other crystals with direct gaps over 1.2 eV, it missed the refractive index measured below the gap by 3% on average."}, "notes": ["The onsets share the error of HSE06's gap. In our tests on 44 magnetic insulators of 3d metals, HSE06 missed the measured gap, mostly an edge of absorption, by 0.7 eV on average, and was usually too wide.", "The remaining notes are on the crystal's structure and ground state.", "r²SCAN can choose the wrong magnetic order, or give one to a crystal that really has none."], "caution": "Some of these results are doubtful; see the notes after them.", "values": {"refractive_index_at_long_wavelengths": 2.02, "electronic_permittivity": 4.09, "refractive_index_at_589_nm": 2.18, "abbe_number": 8.4, "onset_of_direct_absorption_at_1_per_μm_eV": 3.78, "onset_above_band_gap_eV": 0.11, "onset_of_direct_absorption_at_10_per_μm_eV": 3.82, "direct_absorption_at_589_nm_per_μm": 0, "efficiency_of_an_ideal_solar_cell_0.5_μm_thick_by_direct_absorption_percent": 0.3}, "structure": {"cell": {"a": 7.2}, "sites": [["Cu", "8c", 0.25, 0.25, 0.25], ["F", "24g", 0, 0.1943, 0.297]], "relaxed_in": "r²SCAN", "starting_structure": "a calculated one from the Open Quantum Materials Database"}, "ground_state": {"method": "r²SCAN", "program": "dft", "energy_above_hull_meV_per_atom": 12, "magnetic_order": "antiferromagnetic"}, "notes_on_the_results": {"notes": ["Every transition is moved up by 1.96 eV, which makes the least direct gap 3.78 eV, as in HSE06. The band gap in HSE06 is 3.67 eV, and without phonons nothing is absorbed between the two.", "The transition across r²SCAN's least direct gap is weak: its Kane energy 2|p|²/m is 0.04 eV, as a mean over polarisations. Several states lie at each end, and the Kane energy is summed over those at one end. No transition at that point up to 3.0 eV higher has a mean Kane energy of 1 eV. But absorption is strong just above that gap, so the transition across the least direct gap doesn't describe the edge.", "Up to 11 eV, the mean ε₂, smoothed, has peaks of 15 at 4.0 eV, 4.8 at 5.7 eV, 1.1 at 7.4 eV and 0.28 at 9.5 eV.", "The shift exceeds the gap that it corrects, so the strength of the absorption near the edge is uncertain. Where that absorption is strong, the index is uncertain too, even at long wavelengths. In a magnet one shift for all transitions is crude, and those within an ion's own shell, which colour many such crystals, are missing.", "The remaining notes are on the crystal's structure and ground state.", "The crystal lies 12 meV per atom above another structure of this formula, one from our own calculations in space group R-3c.", "Without a U, the gap in r²SCAN of a compound with moments on an open d shell can be several times too narrow."]}, "run_times": {"this_property": ["HSE06 single point with band energies (32 atoms, 3×3×3 k-mesh, bands at 5 k-points, spin-polarised): 93 s on 16 vCPUs (AMD EPYC).", "r²SCAN single point with independent-particle optics, 2 runs (32 atoms, 5×5×5 k-mesh, spin-polarised): 28 s (1 k-point for the optics, 44 empty bands) and 4.7 min (86 empty bands) on 16 vCPUs (AMD EPYC).", "Together these used 1.8 vCPU-hours."]}}